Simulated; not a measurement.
{"formula": "Pd12AgBi3", "space_group": "P4/mmm", "property": "optical response and colour of a metal", "method": {"name": "r²SCAN", "program": "dft", "known_error": "In our tests on 21 metals, its reflectance near 633 nm missed the measured one by 4 percentage points in the median, but by 19 to 28 in copper, TiN and AuAl₂, and in an earlier test by 38 in VN."}, "notes": ["The spectrum is that of independent particles, without local fields or spin–orbit coupling. The free electrons' damping isn't calculated, but taken as 0.1 eV. The transitions between bands are smeared by 0.1 eV, and their lifetimes, which would smooth peaks and dips, are left out.", "A reflectance is a flat surface's at normal incidence, and the colour is that of its mirror reflection in daylight. They and ε are means over polarisations. The film is free-standing and has that mean ε, and the sunlight is AM1.5G. The sphere is far smaller than the wavelength, and a value for a range is a mean over photon energy.", "The lowest plasmon is taken as the first energy at which ε₁ rises through zero with an ε₂ under 2, or under 5 if that zero is sharp."], "structure": {"cell": {"a": 4.068, "c": 16.233}, "sites": [["Pd", "1a", 0, 0, 0], ["Pd", "1b", 0, 0, 0.5], ["Pd", "2g", 0, 0, 0.2524], ["Pd", "4i", 0, 0.5, 0.1196], ["Pd", "4i", 0, 0.5, 0.3741], ["Ag", "1c", 0.5, 0.5, 0], ["Bi", "1d", 0.5, 0.5, 0.5], ["Bi", "2h", 0.5, 0.5, 0.2367]], "relaxed_in": "r²SCAN", "starting_structure": "a calculated one from the Alexandria database"}, "values": {"unscreened_plasma_energy_of_free_electrons_eV": 2.26, "least_unscreened_plasma_energy_over_polarisations_eV": 1.95, "polarisation_of_plasmon_and_onset": "across c", "lowest_plasmon_eV": null, "interband_onset_eV": null, "reflectance_percent": {"450 nm": 65, "550 nm": 68, "633 nm": 66, "650 nm": 65}, "permittivity_at_633_nm": {"ε1": -6.8, "ε2": 36}, "interband_ε2": {"0.5 eV": 55, "0.75 eV": 65, "1 eV": 54, "1.25 eV": 49, "1.5 eV": 42, "2 eV": 35, "3 eV": 12, "5 eV": 6.4}, "plasmonic_quality_−ε1/ε2_at_633_nm": 0.19, "colour_CIELAB": {"L*": 86, "a*": -1, "b*": 2, "C*": 2}, "sunlight_absorbed_by_an_opaque_piece_percent": 35, "daylight_through_a_10_nm_film_percent": 15, "width_of_hyperbolic_range_eV": 0.0, "absorption_of_a_small_sphere_in_water_um2_per_um3": {"400 to 700 nm": 13, "700 to 1350 nm": 3.1}, "mean_interband_ε2_from_800_to_2500_nm": 54}, "ground_state": {"method": "r²SCAN", "program": "dft", "energy_above_hull_meV_per_atom": 2, "magnetic_order": "none"}, "notes_on_the_results": {"notes": ["The free electrons' plasma energy is 2.26 eV (2.4 across c and 1.9 along c). The plasmon is given for light polarised across c, where the crystal conducts best. That polarisation's ε₁ first rises through zero at 0.29 eV, but with an ε₂ of 78 that is too damped to count as a plasmon. That polarisation has no plasmon up to 24 eV.", "Up to 8 eV, the mean ε₂ of the transitions between bands has a local peak of 65 at 0.8 eV. For light polarised across c, the ε₂ of the transitions between bands is already over 1 at 0.3 eV, the lowest energy that is looked at, so no onset is given.", "At 633 nm, depending on the polarisation, it reflects 67% across c and 64% along c, a contrast of 3 points.", "The absorption of a small sphere of it in water has no strong, clear peak between 0.5 and 5 eV, but rises to 76 μm² per μm³ by 5 eV. The sphere's plasmon needs ε₁ near −3.5 and a small ε₂.", "From 1.35 eV to 1.46 eV, ε₁ is negative for one polarisation and positive for another, and that is the widest of several such stretches. But to count as hyperbolic it has to be larger in size than ε₂ in both, and no such range is 0.05 eV wide. Within that stretch it comes nearest at 1.40 eV, where ε is 4.3 + 49i across c and −4.4 + 51i along c."]}, "run_times": {"this_property": ["r²SCAN single point with independent-particle optics (16 atoms, 256 k-points, 128-point k-mesh for the optics, 283 bands, k·p interpolation between the k-points): 8.5 min on 4 vCPUs (Intel Xeon)."]}}